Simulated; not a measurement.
{"formula": "Cu7Au4Ge", "space_group": "P-1", "property": "orbital make-up of the electronic states", "method": {"name": "r²SCAN, with Löwdin's projections of the states", "program": "our DFT code", "known_error": "In our tests on 61 crystals, our DFT code and VASP agreed within 0.05 eV on a centre and 1 point on a share nine times in ten, but another choice of orbitals often changes a share by 10 to 60% of itself, and typically moves a centre by 0.1 eV, or by 0.3 for an early metal's d and 0.7 for a metal's p."}, "notes": ["Our DFT code projects the states on free atoms' orbitals, made orthogonal by Löwdin's method, and our own script averages over energy, so counts and shares are approximate.", "A shell's centre is the mean energy of the middle 80% of its filled states, over all its element's atoms, and its marks are the means around their 10% and 90% points. Its count includes its share of the bonds, so a formally empty shell has one too.", "Energies are from the Fermi level, and states are counted down to −12 eV, or −17 for Ge 4s and Ge 4p. A shell may have gaps between its marks, so its centre is a mean and needn't be a level. Weight in a distant band can pull a mark far out, and the centre too.", "Densities of states are of both spins, and are converged to about 5%, except beside narrow peaks and in dips. Those at the Fermi level are averaged over about 0.1 eV, so beside a steep edge they take in its tail.", "These states are calculated without spin–orbit coupling, which would split Au 5d."], "caution": "Some of these results are doubtful; see the notes after them.", "structure": {"cell": {"a": 4.292, "b": 4.854, "c": 8.707, "alpha": 102.06, "beta": 98.47, "gamma": 97.06}, "sites": [["Cu", "1a", 0, 0, 0], ["Cu", "2i", 0.2243, 0.8622, 0.4745], ["Cu", "2i", 0.3308, 0.4293, 0.5951], ["Cu", "2i", 0.4704, 0.6622, 0.9005], ["Au", "2i", 0.0879, 0.2911, 0.2969], ["Au", "2i", 0.5005, 0.1139, 0.7836], ["Ge", "1c", 0, 0.5, 0]], "relaxed_in": "r²SCAN", "starting_structure": "a calculated one from the Alexandria database"}, "values": {"filled_shells": {"Cu 3d": {"electrons_per_atom": 9.8, "centre_eV": -2.83, "lower_mark_eV": -4.6, "upper_mark_eV": -1.8}, "Au 5d": {"electrons_per_atom": 9.7, "centre_eV": -4.72, "lower_mark_eV": -6.2, "upper_mark_eV": -2.3}, "Ge 4s": {"electrons_per_atom": 1.6, "centre_eV": -8.97, "lower_mark_eV": -11.1, "upper_mark_eV": -1.8}, "Ge 4p": {"electrons_per_atom": 3.3, "centre_eV": -4.15, "lower_mark_eV": -7.3, "upper_mark_eV": -0.6}}, "states_at_the_fermi_level_per_eV_per_atom": 0.31, "mean_states_per_eV_per_atom_in_ranges_from_the_fermi_level": {"−1.5 to 0 eV": 0.37, "−0.3 to 0 eV": 0.32, "0 to 0.3 eV": 0.29, "0 to 1.5 eV": 0.26}, "shares_at_the_fermi_level_percent": {"Cu 3d": 20, "Ge 4p": 14, "Au 5d": 9, "Ge 4s": 2, "the rest": 55}, "states_at_the_fermi_level_per_eV_per_atom_of_its_element": {"Cu 3d": 0.11, "Au 5d": 0.087, "Ge 4s": 0.068, "Ge 4p": 0.51}}, "ground_state": {"method": "r²SCAN", "program": "our DFT code", "energy_above_hull_meV_per_atom": 91, "magnetic_order": "none"}, "notes_on_the_results": {"notes": ["Within 1.5 eV of the Fermi level the density of states, per eV and atom and averaged over about 0.1 eV, is highest (0.76) at the lower end of that range. Within 1.5 eV of the Fermi level it is lowest (0.22) at +0.95 eV.", "The rest of the states lies in shells that aren't named, such as most elements' outer s, or in no orbital, as between the atoms. At the Fermi level it is so large that the named shells are a poor description. Most metals' empty p shells aren't projected on, so their neighbours' counts and shares take in part of that weight."]}, "run_times": {"this_property": ["Our DFT code, r²SCAN single point with density of states (12 atoms, 360 k-points, 1,792-point k-mesh for the density of states): 2.9 min on 16 vCPUs (Intel Xeon)."]}}